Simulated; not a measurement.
{"formula": "KSn3As3", "space_group": "Pnma", "property": "orbital make-up of the electronic states", "method": {"name": "r²SCAN+rVV10, with Löwdin's projections of the states", "program": "our DFT code", "known_error": "In our tests on 61 crystals, our DFT code and VASP agreed within 0.05 eV on a centre and 1 point on a share nine times in ten, but another choice of orbitals often changes a share by 10 to 60% of itself, and typically moves a centre by 0.1 eV, or by 0.3 for an early metal's d and 0.7 for a metal's p."}, "notes": ["Our DFT code projects the states on free atoms' orbitals, made orthogonal by Löwdin's method, and our own script averages over energy, so counts and shares are approximate.", "A shell's centre is the mean energy of the middle 80% of its filled states, over all its element's atoms, and its marks are the means around their 10% and 90% points. Its count includes its share of the bonds, so a formally empty shell has one too.", "Energies are from the valence-band top, and states are counted down to −17 eV. A shell may have gaps between its marks, so its centre is a mean and needn't be a level. Weight in a distant band can pull a mark far out, and the centre too.", "The shares of the highest filled and the lowest empty state are means over any states that are degenerate with them. Those within 0.3 eV can differ, since a flatter band nearby can outweigh that state.", "The rest of the states lies in shells that aren't named, such as most elements' outer s, or in no orbital, as between the atoms. Most metals' empty p shells aren't projected on, so their neighbours' counts and shares take in part of that weight.", "These states are calculated without spin–orbit coupling, which would split Sn 5p."], "caution": "The crystal's structure or ground state is in some doubt; see the notes after the results.", "structure": {"cell": {"a": 10.279, "b": 4.1, "c": 19.242}, "sites": [["K", "4c", 0.2182, 0.25, 0.0426], ["Sn", "4c", 0.0145, 0.25, 0.6212], ["Sn", "4c", 0.3323, 0.25, 0.3516], ["Sn", "4c", 0.3874, 0.25, 0.7414], ["As", "4c", 0.0126, 0.25, 0.8806], ["As", "4c", 0.13, 0.25, 0.4321], ["As", "4c", 0.2762, 0.25, 0.2186]], "relaxed_in": "r²SCAN+rVV10", "starting_structure": "a calculated one from the Materials Project"}, "values": {"filled_shells": {"K 3p": {"electrons_per_atom": 6.0, "centre_eV": -14.9, "lower_mark_eV": -15.0, "upper_mark_eV": -14.8}, "Sn 5s": {"electrons_per_atom": 1.5, "centre_eV": -7.25, "lower_mark_eV": -11.8, "upper_mark_eV": -2.7}, "Sn 5p": {"electrons_per_atom": 2.3, "centre_eV": null, "lower_mark_eV": null, "upper_mark_eV": -1.2}, "As 4s": {"electrons_per_atom": 1.7, "centre_eV": -10.79, "lower_mark_eV": -12.4, "upper_mark_eV": -5.3}, "As 4p": {"electrons_per_atom": 3.7, "centre_eV": -2.96, "lower_mark_eV": -6.7, "upper_mark_eV": -1.2}}, "shares_within_0.3_eV_of_the_valence_band_top_percent": {"As 4p": 48, "Sn 5p": 32, "Sn 5s": 14, "As 4s": 3, "the rest": 3}, "shares_within_0.3_eV_of_the_conduction_band_bottom_percent": {"As 4p": 33, "Sn 5p": 24, "Sn 5s": 23, "As 4s": 9, "the rest": 12}, "shares_of_the_highest_filled_state_percent": {"As 4p": 52, "Sn 5p": 29, "Sn 5s": 14, "As 4s": 2, "the rest": 3}, "shares_of_the_lowest_empty_state_percent": {"As 4p": 31, "Sn 5s": 26, "Sn 5p": 18, "As 4s": 13, "the rest": 13}}, "ground_state": {"method": "r²SCAN+rVV10", "program": "our DFT code", "energy_above_hull_meV_per_atom": 0, "magnetic_order": "none"}, "notes_on_the_results": {"notes": ["Part of Sn 5p lies far down, among the s bands, which pull its lower mark down to −10.8 eV, and can pull its centre too, which comes out at −3.79 eV, so neither is given as a value.", "The highest energy at which K 3p holds most of the states is −14.80 eV, and the next band begins 1.65 eV above that.", "The remaining notes are on the crystal's structure and ground state.", "At its size, the gap in r²SCAN+rVV10 is typically 20 to 40% too narrow, by our tests, and can be under half the real one."]}, "run_times": {"this_property": ["Our DFT code, r²SCAN+rVV10 single point with density of states (28 atoms, 63 k-points, 252-point k-mesh for the density of states): 1.9 min on 16 vCPUs (AMD EPYC)."]}}